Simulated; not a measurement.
{"formula": "CuAl(SO4)2", "space_group": "C2/m", "property": "phonon spectrum", "method": {"name": "harmonic phonons by finite displacements in r²SCAN", "program": "Our DFT code for the forces and phonopy 4.13 for the interpolation, with our own scripts for the force constants and sums", "known_error": "In our tests of r²SCAN, 11 of 136 crystals with a measured structure had an imaginary mode, and in 7 crystals whose lowest mode was at 20i to 73i cm⁻¹, VASP's lay within 9 cm⁻¹ of it."}, "notes": ["The force constants are from frozen waves at 6 distinct wavevectors, on a superlattice that is at least 9 Å across.", "The LO–TO splitting is from Born charges and ε∞ found by perturbation theory in our DFT code with r²SCAN.", "The optical frequencies at Γ are without the shift of the longitudinal modes.", "The zone's boundary is listed only where a wave doubles the cell.", "The dispersion's lines are in the reciprocal axes of the conventional cell, and run from Γ up to the wave that doubles the primitive cell. A point with * is interpolated, which is least sure for the lowest branches, and can make a real mode imaginary. At ζ = 0 the longitudinal modes have their shift for that direction. On a superlattice under 10 Å across, a low mode with * can be off by half or more, as one was in our test of HfVGe.", "A negative frequency is an imaginary one.", "Wavevectors q are in the reciprocal axes of the conventional cell.", "The remaining notes are on the crystal's structure and ground state.", "r²SCAN binds monovalent Cu in oxides too weakly against divalent Cu and the metal, by about 0.1 eV for each Cu atom in our test against measurement. So it makes Cu₂O unstable against CuO and Cu, though the real one is stable.", "r²SCAN puts Cu's and Ag's filled d levels too high, so such a compound's gap is typically 0.8 to 1.5 eV too narrow, and can close."], "caution": "Some of these results are doubtful; see the notes after them.", "values": {"has_imaginary_modes": true, "most_imaginary_frequency_cm-1": -63, "most_imaginary_at": "q = (1, 0, 0)", "highest_frequency_cm-1": 1280, "optical_frequencies_at_gamma_cm-1": [28, 77, 86, 141, 169, 176, 176, 233, 239, 244, 337, 354, 364, 384, 478, 478, 480, 484, 511, 592, 593, 595, 621, 690, 709, 1065, 1071, 1077, 1105, 1119, 1146, 1183, 1267], "highest_longitudinal_frequency_at_gamma_cm-1": 1280, "frequencies_at_zone_boundary_cm-1": {"q = (1, 0, 0)": [-63, 45, 68, 91, 117, 134, 158, 192, 192, 259, 271, 277, 287, 301, 324, 355, 371, 445, 458, 465, 512, 530, 580, 595, 602, 619, 684, 729, 1060, 1073, 1073, 1112, 1179, 1192, 1218, 1270], "q = (1, 0, 1/2)": [-41, 61, 69, 114, 126, 156, 171, 191, 193, 197, 260, 272, 282, 290, 351, 366, 374, 442, 445, 493, 503, 512, 580, 591, 606, 619, 692, 727, 1062, 1072, 1072, 1112, 1191, 1206, 1212, 1252], "q = (0, 0, 1/2)": [-29, 43, 43, 70, 78, 107, 139, 145, 171, 184, 231, 243, 270, 279, 356, 385, 399, 475, 478, 483, 501, 532, 591, 594, 595, 621, 697, 726, 1065, 1075, 1077, 1105, 1120, 1145, 1269, 1277], "q = (1/2, 1/2, 1/2)": [29, 64, 68, 117, 143, 157, 160, 177, 232, 239, 265, 266, 284, 315, 339, 340, 366, 452, 476, 481, 504, 512, 576, 599, 610, 625, 692, 712, 1051, 1065, 1099, 1124, 1155, 1180, 1229, 1259], "q = (1/2, 1/2, 0)": [47, 59, 92, 115, 132, 161, 173, 192, 222, 231, 262, 264, 281, 286, 342, 361, 374, 452, 460, 493, 499, 513, 574, 600, 611, 626, 685, 717, 1052, 1063, 1099, 1123, 1153, 1205, 1214, 1261]}, "dispersion_cm-1": {"(ζ, 0, 0)": {"ζ = 0": [0, 0, 0, 28, 77, 87, 141, 169, 176, 176, 233, 239, 244, 338, 354, 364, 430, 478, 480, 484, 493, 534, 593, 595, 602, 621, 690, 711, 1065, 1076, 1077, 1105, 1119, 1179, 1267, 1269], "ζ = 1/2*": [-47, 55, 62, 90, 97, 145, 145, 175, 194, 195, 246, 250, 252, 283, 356, 383, 420, 446, 458, 481, 501, 534, 584, 590, 603, 624, 688, 726, 1067, 1068, 1076, 1110, 1149, 1185, 1237, 1276], "ζ = 1": [-63, 45, 68, 91, 117, 134, 158, 192, 192, 259, 271, 277, 287, 301, 324, 355, 371, 445, 458, 465, 512, 530, 580, 595, 602, 619, 684, 729, 1060, 1073, 1073, 1112, 1179, 1192, 1218, 1270]}, "(0, ζ, 0)": {"ζ = 0": [0, 0, 0, 28, 80, 86, 142, 169, 176, 176, 233, 243, 244, 337, 364, 384, 439, 478, 480, 484, 506, 511, 592, 593, 595, 621, 690, 709, 1065, 1071, 1077, 1119, 1146, 1183, 1228, 1267], "ζ = 1/2*": [48, 65, 68, 114, 145, 146, 193, 206, 224, 234, 241, 254, 276, 323, 330, 352, 406, 430, 470, 486, 498, 510, 574, 596, 616, 619, 685, 716, 1057, 1059, 1119, 1124, 1144, 1199, 1218, 1253], "ζ = 1": [-63, 45, 68, 91, 117, 134, 158, 192, 192, 259, 271, 277, 287, 301, 324, 355, 371, 445, 458, 465, 512, 530, 580, 595, 602, 619, 684, 729, 1060, 1073, 1073, 1112, 1179, 1192, 1218, 1270]}, "(0, 0, ζ)": {"ζ = 0": [0, 0, 0, 28, 77, 97, 141, 169, 176, 184, 233, 239, 244, 337, 354, 364, 389, 478, 480, 484, 492, 540, 593, 595, 595, 621, 690, 730, 1065, 1075, 1077, 1105, 1119, 1147, 1267, 1278], "ζ = 1/4*": [-17, 27, 32, 65, 75, 89, 143, 161, 174, 182, 232, 241, 252, 309, 355, 381, 391, 478, 478, 483, 496, 536, 592, 594, 595, 621, 694, 728, 1065, 1075, 1077, 1105, 1120, 1146, 1267, 1278], "ζ = 1/2": [-29, 43, 43, 70, 78, 107, 139, 145, 171, 184, 231, 243, 270, 279, 356, 385, 399, 475, 478, 483, 501, 532, 591, 594, 595, 621, 697, 726, 1065, 1075, 1077, 1105, 1120, 1145, 1269, 1277]}}, "density_of_states": {"bin_width_cm-1": 100, "percent_of_modes": [10, 14, 14, 9, 10, 10, 8, 3, 0, 0, 7, 9, 6], "percent_imaginary": 0.6}, "mean_frequency_cm-1": null, "zero_point_energy_meV_per_atom": null, "vibrational_entropy_J_per_K_mol_atoms": null, "isochoric_heat_capacity_J_per_K_mol_atoms": null}, "structure": {"cell": {"a": 8.053, "b": 5.039, "c": 7.517, "beta": 100.28}, "sites": [["Cu", "2a", 0, 0, 0], ["Al", "2c", 0, 0, 0.5], ["S", "4i", 0.3196, 0, 0.2966], ["O", "4i", 0.2119, 0, 0.4353], ["O", "4i", 0.2252, 0, 0.1123], ["O", "8j", 0.0706, 0.262, 0.6786]], "relaxed_in": "r²SCAN", "starting_structure": "a calculated one, made by putting other elements into a structure from the Materials Project or the Crystallography Open Database and relaxing it with the learned potential PET-OMat"}, "ground_state": {"method": "r²SCAN", "program": "our DFT code", "energy_above_hull_meV_per_atom": 44, "magnetic_order": "none"}, "notes_on_the_results": {"notes": ["There are imaginary modes at 3 of the 6 wavevectors that were calculated. The lowest calculated mode is 63i cm⁻¹ at the zone-boundary point q = (1, 0, 0). It has 97% of its kinetic energy on O. O moves furthest. So the crystal would distort at 0 K, unless zero-point motion prevents it. Heat can make such a structure stable, which harmonic phonons can't show.", "The sums over the modes don't count as values, since they need every mode to be real. With every imaginary mode, which is 0.6% of all, taken as a real one of the same size, the sums over the zone give a mean frequency of 524 cm⁻¹, a zero-point energy of 97.5 meV per atom, and at 298 K an entropy of 16.9 and a heat capacity of 15.6 J/(K·mol of atoms). The lowest gap in the spectrum runs from 541 to 572 cm⁻¹."]}, "run_times": {"this_property": ["Our DFT code, r²SCAN single point, 27 runs (12 atoms, 128 k-points): 18 to 29 s each on 4 vCPUs (AMD EPYC), summing to 10 min.", "Our DFT code, r²SCAN single point, 74 runs (24 atoms, 64 k-points): 8 to 15 s each on 16 vCPUs (AMD EPYC), summing to 14 min.", "Our DFT code, r²SCAN DFPT permittivity and Born charges with their ground state (12 atoms, 64 k-points, further k-points of its own for the field's response): 12 s on 16 vCPUs (AMD EPYC).", "phonopy, phonon spectrum and thermal properties from given force constants (12 atoms): 4 s on 4 vCPUs (AMD EPYC).", "phonopy, phonon density of states from given force constants (12 atoms): 2 s on 4 vCPUs (AMD EPYC).", "phonopy, phonon dispersion from given force constants (12 atoms): 1 s on 4 vCPUs (AMD EPYC).", "Together these used 4.6 vCPU-hours."]}}